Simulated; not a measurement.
{"formula": "C14H14CdCl2N2O4", "space_group": "P-1", "property": "orbital make-up of the electronic states", "method": {"name": "r²SCAN+rVV10, with Löwdin's projections of the states", "program": "our DFT code", "known_error": "In our tests on 61 crystals, our DFT code and VASP agreed within 0.05 eV on a centre and 1 point on a share nine times in ten, but another choice of orbitals often changes a share by 10 to 60% of itself, and typically moves a centre by 0.1 eV, or by 0.3 for an early metal's d and 0.7 for a metal's p."}, "notes": ["Our DFT code projects the states on free atoms' orbitals, made orthogonal by Löwdin's method, and our own script averages over energy, so counts and shares are approximate.", "A shell's centre is the mean energy of the middle 80% of its filled states, over all its element's atoms, and its marks are the means around their 10% and 90% points. Its count includes its share of the bonds, so a formally empty shell has one too.", "In our tests against measurement (in arXiv:1505.05245 and arXiv:2007.11150), r²SCAN put the d states of Zn and Cd 1.6 to 3.2 eV too high.", "Energies are from the valence-band top, and states are counted down to −12 eV, or −17 for Cd 4d. A shell may have gaps between its marks, so its centre is a mean and needn't be a level. Weight in a distant band can pull a mark far out, and the centre too.", "The shares of the highest filled and the lowest empty state are means over any states that are degenerate with them. Those within 0.3 eV can differ, since a flatter band nearby can outweigh that state.", "The rest of the states lies in shells that aren't named, such as most elements' outer s, or in no orbital, as between the atoms. Most metals' empty p shells aren't projected on, so their neighbours' counts and shares take in part of that weight.", "The remaining notes are on the crystal's structure and ground state.", "The gap in r²SCAN+rVV10 is typically 20 to 30% too narrow, by our tests."], "caution": "Some of these results are doubtful; see the notes after them.", "structure": {"cell": {"a": 6.294, "b": 7.398, "c": 17.153, "alpha": 96.33, "beta": 97.12, "gamma": 103.91}, "sites": [["N", "2i", 0.1372, 0.3239, 0.4124], ["N", "2i", 0.2991, 0.8787, 0.3308], ["H", "2i", -0.0253, 0.305, 0.4189], ["H", "2i", 0.074, 0.5292, 0.8344], ["H", "2i", -0.0057, 0.9261, 0.2172], ["H", "2i", 0.0699, 0.0626, 0.0944], ["H", "2i", 0.1577, 0.6358, 0.7062], ["H", "2i", 0.1583, 0.7717, 0.322], ["H", "2i", 0.2287, 0.4186, 0.4595], ["H", "2i", 0.2321, 0.6585, 0.0274], ["H", "2i", 0.238, 0.8839, 0.839], ["H", "2i", 0.3112, 1.0135, 0.7138], ["H", "2i", 0.3758, 0.2837, 0.9597], ["H", "2i", 0.4275, 0.828, 0.3529], ["H", "2i", 0.3833, 0.4586, 0.756], ["H", "2i", 0.4662, 0.5676, 0.6283], ["Cd", "2i", 0.238, 0.0499, 0.4472], ["C", "2i", 0.0118, 0.4023, 0.2823], ["C", "2i", 0.0585, 0.4618, 0.2108], ["C", "2i", 0.1633, 0.9727, 0.2056], ["C", "2i", 0.1825, 0.3894, 0.3399], ["C", "2i", 0.2051, 0.0474, 0.1368], ["C", "2i", 0.2775, 0.5101, 0.1969], ["C", "2i", 0.3385, 0.9529, 0.2597], ["C", "2i", 0.3385, 0.5781, 0.1228], ["C", "2i", 0.4045, 0.9232, 0.8252], ["C", "2i", 0.4016, 0.4398, 0.3262], ["C", "2i", 0.4226, 0.1009, 0.1211], ["C", "2i", 0.4448, 0.9944, 0.7559], ["C", "2i", 0.4475, 0.4995, 0.2553], ["C", "2i", 0.4812, 0.1875, 0.0508], ["O", "2i", 0.1735, 0.599, 0.0735], ["O", "2i", 0.3156, 0.2171, 0.0038], ["O", "2i", 0.3246, 0.7699, 0.9611], ["O", "2i", 0.4671, 0.3875, 0.8893], ["Cl", "2i", 0.1626, 0.172, 0.5891], ["Cl", "2i", 0.3498, 0.7611, 0.515]], "relaxed_in": "r²SCAN+rVV10", "starting_structure": "a measured one from the Crystallography Open Database"}, "values": {"filled_shells": {"N 2p": {"electrons_per_atom": 4.1, "centre_eV": -5.98, "lower_mark_eV": -9.2, "upper_mark_eV": -1.5}, "H 1s": {"electrons_per_atom": 0.6, "centre_eV": -6.42, "lower_mark_eV": -10.2, "upper_mark_eV": -3.2}, "Cd 4d": {"electrons_per_atom": 10.0, "centre_eV": -7.4, "lower_mark_eV": -7.8, "upper_mark_eV": -6.5}, "C 2p": {"electrons_per_atom": 2.7, "centre_eV": -4.95, "lower_mark_eV": -9.6, "upper_mark_eV": -1.0}, "O 2p": {"electrons_per_atom": 4.7, "centre_eV": -4.03, "lower_mark_eV": -8.6, "upper_mark_eV": -1.2}, "Cl 3p": {"electrons_per_atom": 5.7, "centre_eV": -2.25, "lower_mark_eV": -3.9, "upper_mark_eV": -1.5}}, "shares_within_0.3_eV_of_the_valence_band_top_percent": {"C 2p": 68, "N 2p": 19, "O 2p": 6, "Cl 3p": 3, "Cd 4d": 1, "H 1s": 1, "the rest": 3}, "shares_within_0.3_eV_of_the_conduction_band_bottom_percent": {"C 2p": 72, "O 2p": 15, "H 1s": 1, "Cl 3p": 1, "N 2p": 1, "the rest": 9}, "shares_of_the_highest_filled_state_percent": {"C 2p": 68, "N 2p": 19, "O 2p": 6, "Cl 3p": 3, "Cd 4d": 1, "H 1s": 1, "the rest": 2}, "shares_of_the_lowest_empty_state_percent": {"C 2p": 72, "O 2p": 16, "H 1s": 2, "Cl 3p": 1, "N 2p": 1, "the rest": 9}}, "ground_state": {"method": "r²SCAN+rVV10", "program": "our DFT code", "energy_above_hull_meV_per_atom": 154, "magnetic_order": "none"}, "notes_on_the_results": {"notes": ["What a shell has below the lowest energy that is counted, as in the 2s bands of N, O and F, is left out, so its count can be short. That limit may run through a band here, so the marks and centres of H 1s may depend on it."]}, "run_times": {"this_property": ["Our DFT code, r²SCAN+rVV10 single point with density of states (74 atoms, 48 k-points, 288-point k-mesh for the density of states): 4.0 min on 16 vCPUs (AMD EPYC)."]}}